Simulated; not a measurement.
{"series": "Exchange of I in WO2I2 with a co-reactant, in the gas", "what_changes": "the co-reactant", "about": "These values are gathered from the members' own records, and the series may have further members that aren't given here. A pair of members is compared in the methods that have both. The methods disagree on it if two put it in opposite orders, each by more than any stated margin, and it's otherwise too close to tell if one is within that margin. Signs are counted likewise. A percentage is null where the mean size is within the margin. Agreement between methods doesn't show that they're right.", "quantities": [{"quantity": "the reaction's enthalpy at 298 K, in kJ/mol", "methods_and_checks": ["Single points, in Gaussian bases, on PBE0-D3(BJ) structures, with shared vibrational and spin–orbit terms. CCSD(T) is in a triple-zeta basis, with MP2's correction to quadruple zeta. A member may never have been made. The check that follows covers only the members that are marked as within it. On 30 measured exchange enthalpies (nearly all the mean, per ligand, of replacing all of a centre's halides, methyls or hydrides with HF or water), ωB97M-V is off by a mean of 5 kJ/mol (11%), and passes the marks that were set beforehand."], "members": [{"member": "H2, which leaves H on the centre and gives H–I", "ωB97M-V": 109.0, "PBE0-D3(BJ)": 119.8, "r²SCAN-D4": 128.2, "ωB97M(2)": 126.4, "CCSD(T)": 123.1}, {"member": "SiH4, which leaves H on the centre and gives SiH3–I", "ωB97M-V": 48.1, "PBE0-D3(BJ)": 55.1, "r²SCAN-D4": 62.0, "ωB97M(2)": 64.3, "CCSD(T)": 61.7}, {"member": "NH3, which leaves NH2 on the centre and gives H–I", "ωB97M-V": 23.2, "PBE0-D3(BJ)": 32.7, "r²SCAN-D4": 31.6, "ωB97M(2)": 40.9, "CCSD(T)": 36.4}], "agreement": {"margin": 4.0, "all methods": {"on_each_member's_sign": {"agree": 3, "disagree": 0}, "on_each_pair's_order": {"agree": 3, "disagree": 0}}, "PBE0-D3(BJ) against ωB97M-V": {"on_each_member's_sign": {"agree": 3, "disagree": 0}, "on_each_pair's_order": {"agree": 3, "disagree": 0}, "mean_difference": 9.1, "mean_absolute_difference_as_percent_of_the_mean_size": 15.1, "mean_absolute_difference_in_changes_between_members_as_percent_of_their_mean_size": 4.4}, "r²SCAN-D4 against ωB97M-V": {"on_each_member's_sign": {"agree": 3, "disagree": 0}, "on_each_pair's_order": {"agree": 3, "disagree": 0}, "mean_difference": 13.8, "mean_absolute_difference_as_percent_of_the_mean_size": 23.0, "mean_absolute_difference_in_changes_between_members_as_percent_of_their_mean_size": 12.6}, "ωB97M(2) against ωB97M-V": {"on_each_member's_sign": {"agree": 3, "disagree": 0}, "on_each_pair's_order": {"agree": 3, "disagree": 0}, "mean_difference": 17.1, "mean_absolute_difference_as_percent_of_the_mean_size": 28.5, "mean_absolute_difference_in_changes_between_members_as_percent_of_their_mean_size": 1.7}, "CCSD(T) against ωB97M-V": {"on_each_member's_sign": {"agree": 3, "disagree": 0}, "on_each_pair's_order": {"agree": 3, "disagree": 0}, "mean_difference": 13.6, "mean_absolute_difference_as_percent_of_the_mean_size": 22.7, "mean_absolute_difference_in_changes_between_members_as_percent_of_their_mean_size": 1.0}}}, {"quantity": "the saddle point's enthalpy over the separate reactants at 298 K, in kJ/mol", "methods_and_checks": ["Single points, in Gaussian bases, on PBE0-D3(BJ) structures, with shared vibrational and spin–orbit terms. CCSD(T) is in a triple-zeta basis, with MP2's correction to quadruple zeta. A member may never have been made. The check that follows covers only the members that are marked as within it. A check on 9 measured activation energies (of β-hydride elimination from alkyls of B, Al and Ga, and of the decay of SiH4, Si2H6 and GeH4) missed its marks, as only 5 gave a saddle in PBE0. With ωB97M-V added for such saddles, 9 of the same cases give one, and ωB97M-V is off by a mean of 10 kJ/mol (6.3%), and most on Si2H6, whose saddle lies under its products. Its changes between like molecules are 83% off, and too few are clear for a verdict. Any complex of the two reactants isn't calculated here. Where a Lewis acid meets a base such as NH3 or H2O, the barrier from their complex can be higher by 100 kJ/mol or more."], "members": [{"member": "H2, which leaves H on the centre and gives H–I", "ωB97M-V": 145.7, "PBE0-D3(BJ)": 133.9, "r²SCAN-D4": 140.2, "ωB97M(2)": 152.3, "CCSD(T)": 151.3}, {"member": "SiH4, which leaves H on the centre and gives SiH3–I", "ωB97M-V": 111.1, "PBE0-D3(BJ)": 99.1, "r²SCAN-D4": 109.3, "ωB97M(2)": 114.7, "CCSD(T)": 115.8}, {"member": "NH3, which leaves NH2 on the centre and gives H–I", "ωB97M-V": 71.1, "PBE0-D3(BJ)": 58.0, "r²SCAN-D4": 56.0, "ωB97M(2)": 78.7, "CCSD(T)": 77.7}], "agreement": {"margin": 4.0, "all methods": {"on_each_member's_sign": {"agree": 3, "disagree": 0}, "on_each_pair's_order": {"agree": 3, "disagree": 0}}, "PBE0-D3(BJ) against ωB97M-V": {"on_each_member's_sign": {"agree": 3, "disagree": 0}, "on_each_pair's_order": {"agree": 3, "disagree": 0}, "mean_difference": -12.3, "mean_absolute_difference_as_percent_of_the_mean_size": 11.3, "mean_absolute_difference_in_changes_between_members_as_percent_of_their_mean_size": 1.7}, "r²SCAN-D4 against ωB97M-V": {"on_each_member's_sign": {"agree": 3, "disagree": 0}, "on_each_pair's_order": {"agree": 3, "disagree": 0}, "mean_difference": -7.47, "mean_absolute_difference_as_percent_of_the_mean_size": 6.8, "mean_absolute_difference_in_changes_between_members_as_percent_of_their_mean_size": 17.8}, "ωB97M(2) against ωB97M-V": {"on_each_member's_sign": {"agree": 3, "disagree": 0}, "on_each_pair's_order": {"agree": 3, "disagree": 0}, "mean_difference": 5.93, "mean_absolute_difference_as_percent_of_the_mean_size": 5.4, "mean_absolute_difference_in_changes_between_members_as_percent_of_their_mean_size": 5.4}, "CCSD(T) against ωB97M-V": {"on_each_member's_sign": {"agree": 3, "disagree": 0}, "on_each_pair's_order": {"agree": 3, "disagree": 0}, "mean_difference": 5.63, "mean_absolute_difference_as_percent_of_the_mean_size": 5.2, "mean_absolute_difference_in_changes_between_members_as_percent_of_their_mean_size": 2.5}}}]}